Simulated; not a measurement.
{"formula": "Zn3P2S8", "space_group": "P-4n2", "property": "relaxed structure and formation energy", "method": {"name": "r²SCAN", "program": "dft", "known_error": "On compounds other than oxides and halides in our tests, it missed measured formation enthalpies by 0.06 eV per atom and volumes by 1.6% on average. Its competing phases and elements may have used one too. Put on one zero, their energies agreed within 0.13 meV per atom in nine of ten, but about one magnetic run in fifty ended in another state."}, "notes": ["A learned potential took the relaxation's first steps, and DFT finished it. No distortion of lower symmetry was looked for, except any that an order of spins or orbitals brings, so the crystal may be unstable against one.", "The hull is built from a list of measured and predicted phases of these elements, in the same method. Most of those were relaxed by a learned potential and then loosely by DFT, which in a few left the potential's cell as it was.", "A label such as Zn1 counts that element's sites, in the structure's order.", "The formation energy is relative to hcp Zn, black P (measured enthalpies usually start from red P or else from white P, which lies higher) and orthorhombic S₈.", "Our list of phases has no other structure of this formula, so none was compared.", "The gap in r²SCAN is typically 20 to 30% too narrow, by our tests."], "structure": {"cell": {"a": 7.833, "c": 9.096}, "sites": [["Zn", "2a", 0, 0, 0], ["Zn", "4h", 0, 0.5, 0.0154], ["P", "4f", 0.2423, 0.2577, 0.25], ["S", "8i", 0.0235, 0.7485, 0.8622], ["S", "8i", 0.0312, 0.237, 0.3749]], "relaxed_in": "r²SCAN", "before_relaxation": {"source": "a measured one from the Crystallography Open Database", "space_group": "P-4n2", "cell": {"a": 7.823, "c": 9.053}, "sites": [["Zn", "2a", 0, 0, 0], ["Zn", "4h", 0, 0.5, 0.0191], ["P", "4f", 0.2446, 0.2554, 0.25], ["S", "8i", 0.0216, 0.747, 0.8615], ["S", "8i", 0.0325, 0.234, 0.374]]}}, "values": {"formation_energy_eV_per_atom": -0.582, "energy_above_hull_meV_per_atom": 0, "cohesive_energy_eV_per_atom": 3.26, "band_gap_eV": 2.72, "gap_is_direct": true, "least_direct_gap_eV": 2.72, "density_g_per_cm3": 3.06, "volume_Å3_per_atom": 21.47, "magnetic_order": "none", "dimensions_of_bonding": 3, "is_polar": false, "nearest_neighbours_Å": {"P–S": 2.01, "Zn–S": 2.3}, "neighbours": {"Zn1": "4 S at 2.34 Å [ZnS₄ tetrahedron, angles 107 to 115°]", "Zn2": "4 S (2 at 2.30 and 2 at 2.40 Å) [ZnS₄ tetrahedron, angles 104 to 129°]", "P": "4 S (2 at 2.01 and 2 at 2.10 Å)", "S1": "1 P at 2.10 Å and 2 Zn at 2.34 and 2.40 Å", "S2": "1 P at 2.01 Å and 1 Zn at 2.30 Å (P–S–Zn 105°)"}, "shortest_distances_of_other_pairs_Å": {"Zn–Zn": 3.92}, "lowest_mixture_of_other_formulas": [{"formula": "Zn4(P2S6)3", "space_group": "C2/m", "share_of_atoms": 0.718, "formation_energy_eV_per_atom": -0.454, "structure_is_from": "the Materials Project"}, {"formula": "ZnS", "space_group": "F-43m", "share_of_atoms": 0.256, "formation_energy_eV_per_atom": -0.982, "structure_is_from": "the Materials Project"}, {"formula": "S", "share_of_atoms": 0.026}], "energy_above_that_mixture_meV_per_atom": -4}, "measured": ["Measured at an unlisted temperature: a = 7.823 Å and c = 9.053 Å (Jörgens et al., Zeitschrift für anorganische und allgemeine Chemie 628, 1765, 2002; COD 1531661). The relaxed volume is 0.7% larger. In the measured cell, the relaxed fractional coordinates put every atom within 0.04 Å of its measured place.", "Measured: band gap 3.12 eV (optical).", "Measured: volume 21.31 Å³/atom (diffraction)."], "notes_on_the_results": {"notes": ["Through its 4 S, Zn1 shares corners with 4 Zn (Zn–S–Zn 111°) and 4 P. Through its 4 S, Zn2 shares corners with 2 Zn (Zn–S–Zn 111°) and 4 P. Through its 4 S, P shares corners with 6 Zn.", "The relaxed crystal is itself among the listed phases, one from the Materials Project, and the Materials Project or the COD lists a sample in its space group.", "No moments survive from a start with parallel spins.", "The band gap is direct, at Γ."]}, "run_times": {"relaxation_and_ground_state": ["The learned potential PET-MAD, first guess at the structure, which DFT may not use (26 atoms): 10 s on 4 vCPUs (AMD EPYC).", "r²SCAN single point, 2 runs (26 atoms): 27 s (64 k-points) and 33 s (3×3×3 k-mesh, spin-polarised) on 4 vCPUs (AMD EPYC).", "r²SCAN relaxation (26 atoms, 3×3×3 k-mesh, 5 steps): 11 s on 16 vCPUs (AMD EPYC).", "r²SCAN single point with band energies (26 atoms, 3×3×3 k-mesh, bands at 29 k-points): 17 s on 16 vCPUs (AMD EPYC).", "r²SCAN single point with band energies (26 atoms, 3×3×3 k-mesh, bands at 3 k-points): 18 s on 4 vCPUs (AMD EPYC).", "Together these used 13 vCPU-minutes."]}}